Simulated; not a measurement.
{"property": "adsorption energy", "adsorbate": "TiF4", "adsorbate_name": "titanium tetrafluoride", "adsorbate_formula": "F4Ti", "surface": "bare Cu(111)", "series": ["Adsorption of compounds of Ti on bare Cu(111), changing the ligands", "Adsorption of the compounds MF4 on bare Cu(111), changing the central atom M", "Adsorption of TiF4 on the close-packed faces of bare metals, changing the metal", "Adsorption of TiF4 on the metals, nitrides and oxides that meet in selective deposition, changing the surface"], "definition": "The energy of the slab with one adsorbate, less those of the relaxed clean slab and the free adsorbate, so that a negative one means binding. It has no zero-point, thermal or spin–orbit term.", "method": "Plane-wave PAW DFT, with a dipole correction and Gaussian smearing of 0.2 eV, extrapolated to none. r²SCAN+rVV10 relaxed the slabs at a cutoff of 570 eV with a shifted 2×2 mesh, and their energies are single points with a shifted 4×4 mesh. rev-vdW-DF2 and vdW-DF2 each relaxed the lowest structure and its references again, with no search of its own (so a looser form may be lower in it) and with the slab scaled to its own lattice, at 510 eV (570 for vdW-DF2). The free adsorbate is in a box, at Γ with 0.01 eV of smearing. The DFT code's cutoffs are the middle of a smooth edge, and its single points have its search for lower electronic states. The slab's runs have no spin, and that with the adsorbate was tested for a magnetic state.", "slab": "The slab was cut from the bulk crystal, with 4 atomic layers. The lowest 2 are held at the bulk's places. Its cell has 64 Cu, and one adsorbate on one side, which is 1.14 per nm².", "search": "The learned potential PET-MAD with D3 and another learned potential proposed poses from 208 starts and 48 further moves. DFT took a few steps in 10 trials, and went on to relax 4. The search was for the whole molecule, and didn't look for its reactions, whose products may lie much lower. Starts were put in contact, so a barrier may lie between the gas and a structure here.", "known_errors": "Against 16 measured energies of NH₃ and small organic molecules on Cu, Ag, Au and Pt, r²SCAN+rVV10 failed our check. It missed them by 0.22 eV on average (31% of their mean), always binding too strongly, and changes between like cases by 0.22 eV (42%). The other methods' errors in the energies were 11% in rev-vdW-DF2, 34% in vdW-DF2 and 55% in RPBE (4 cases). None of those adsorbates had F or Ti. Against the RPA on its own structures, on Cu, Ru, Mo and TiN, r²SCAN+rVV10 bound molecules more strongly by 0.42 eV on average (44%, in 38 cases), and atoms and radicals by 0.45 eV (12%, in 17). rev-vdW-DF2 did so by 21% and 13%. In 70 random cases, two searches that were at least as thorough as this one differed by over 0.05 eV in five (by up to 1.2 eV, or about 50%), and in a sixth only one of them found a minimum with the molecule whole. So a lower structure is missed in a few per cent or more. In 25 cases, 1.3 to 2 times the area moved the energy by 0.02 eV on average (1%), and 0.19 at most. On ten metallic faces two more held layers moved CO's and O's energies by 0.06 eV on average (2%), and by 0.13 at most.", "adsorption_energy_eV": {"r²SCAN+rVV10": -0.39, "rev-vdW-DF2": -0.22, "vdW-DF2": -0.24}, "agreement": "The 3 functionals agree on the sign. They span 0.17 eV, or 44% of r²SCAN+rVV10's value.", "in_r²SCAN+rVV10": {"geometry": {"about": "A bond here is a distance within 0.4 Å of the sum of two covalent radii, or 0.3 Å with H, and a partial one within about 0.7 Å.", "binding": "Its Ti is near enough to the surface's Cu for a long or partial bond.", "bonds_to_the_surface": {"adsorbate Ti (which had bonds to 4 F) to surface Cu": {"ang": [3.58], "bond_index_ICOBI": [null]}}, "height_of_its_lowest_F_over_the_outermost_Cu_ang": 2.8, "its_most_changed_bonds_free_and_adsorbed_ang": {"Ti–F": [[1.748, 1.759], [1.748, 1.759], [1.748, 1.759], [1.748, 1.743]]}, "largest_move_in_the_slab_but_for_H_ang": {"Cu": 0.01}, "shortest_distance_to_its_periodic_images_ang": 7.14}, "parts_of_the_energy_eV": {"straining_the_slab": 0.0, "straining_the_adsorbate": 0.04, "joining_the_two_in_those_shapes": -0.43}, "rVV10's_term_within_the_whole_eV": -0.25, "bader_charges_e": {"net_on_the_adsorbate's_atoms": -0.11, "at_its_closest_bonds_before_and_after": {"adsorbate Ti (which had bonds to 4 F)": [2.42, 2.42], "surface Cu": [-0.03, 0.0]}}, "dipole_of_the_free_adsorbate_debye": 0.0, "work_function_clean_and_covered_eV": [4.93, 4.9], "d_band_centre_of_the_clean_site_from_the_fermi_level_eV": {"Cu": -2.6}, "vibrations": {"about": "Harmonic and unscaled. The slab is fixed. Modes against the surface are rough, and those under 100 cm⁻¹ aren't listed.", "free_per_cm": [801, 798, 798, 707, 214, 213, 213, 188, 188], "adsorbed_per_cm": [784, 761, 761, 679, 214, 214, 175, 167, 166], "change_of_zero_point_energy_on_adsorption_eV": 0.0}, "other_relaxed_structures": [{"binding": "Its Ti is bonded to 2 Cu of the surface; 2 of its F are each bonded to 1 Cu of the surface.", "closest_bonds": ["adsorbate Ti (which had bonds to 4 F) to surface Cu, 2.88 Å", "adsorbate Ti (which had bonds to 4 F) to surface Cu, 2.89 Å"], "energy_from_the_same_zero_eV": -0.25}, {"binding": "Its Ti is bonded to 1 Cu of the surface; 2 of its F are each bonded to 1 Cu of the surface.", "closest_bonds": ["adsorbate Ti (which had bonds to 4 F) to surface Cu, 2.62 Å", "adsorbate F (which had bonds to 1 Ti) to surface Cu, 2.17 Å"], "energy_from_the_same_zero_eV": -0.21}], "structure": {"about": "In Å, from the slab's nearest atom, with z along the outward normal.", "cell_ang": [[10.07, 0.0, 0.0], [-5.035, 8.721, 0.0], [0.0, 0.0, 23.0]], "adsorbate": ["Ti -1.25 -0.73 3.27", "F 0.21 0.12 2.79", "F -2.72 0.12 2.79", "F -1.25 -0.73 5.01", "F -1.26 -2.42 2.79"], "nearest_atoms_of_the_slab": ["Cu 0.00 0.00 0.00", "Cu -1.26 -2.18 0.00", "Cu -2.52 0.00 0.00", "Cu 2.52 0.00 -0.01", "Cu 0.00 -4.36 -0.01", "Cu -2.52 -4.36 -0.01", "Cu 1.26 2.18 -0.01", "Cu -3.78 2.18 -0.01", "Cu -5.04 0.00 -0.01", "Cu 1.26 -2.18 -0.01", "Cu -3.78 -2.18 -0.01", "Cu -1.26 2.19 -0.01"]}}, "as_the_other_functionals_relaxed_it": {"rev-vdW-DF2": {"lattice_longer_by_percent": 1.3, "binding": "No atom of it is within bonding distance of the surface, and it has no ordinary hydrogen bond.", "distance_from_its_Ti_to_Cu_ang": 3.96}, "vdW-DF2": {"lattice_longer_by_percent": 5.4, "binding": "No atom of it is within bonding distance of the surface, and it has no ordinary hydrogen bond.", "distance_from_its_Ti_to_Cu_ang": 4.09}}, "orbital_levels_from_the_vacuum_eV": {"about": "An empty level within 1.2 eV of the vacuum is left out.", "r²SCAN+rVV10": {"free_adsorbate": {"highest_filled": -10.9, "lowest_empty": -3.96}}}, "runs_below": "They are those on the slab with its adsorbate, and any that ran out of memory. The references' had like inputs, and are left out with their warnings. The first steps were stopped after six on purpose, which the DFT code can call a failure.", "run_times": ["relaxations with a learned potential, and not DFT (69 atoms): 18 s on one shared H100.", "search for poses with the learned potential PET-MAD-S 1.6.0 and D3 (69 atoms): 1,304 s on 16 vCPUs (AMD EPYC).", "r²SCAN+rVV10 first steps from several poses in the DFT code, 3 runs (69 atoms): 293 to 550 s each on 8 vCPUs (AMD EPYC).", "r²SCAN+rVV10 relaxation (69 atoms): 146 s on 8 vCPUs (AMD EPYC).", "r²SCAN+rVV10 forces at displaced structures, for vibrations, in the DFT code (69 atoms): 2,288 s on 8 vCPUs (Intel Xeon).", "r²SCAN+rVV10 single point (69 atoms): 1,461 s on 16 vCPUs (AMD EPYC).", "r²SCAN+rVV10 single point, 2 runs (69 atoms): 625 to 687 s each on 8 vCPUs (AMD EPYC).", "rev-vdW-DF2 relaxation (69 atoms): 157 s on 8 vCPUs (AMD EPYC).", "rev-vdW-DF2 single point (69 atoms): 131 s on 16 vCPUs (AMD EPYC).", "vdW-DF2 relaxation (69 atoms): 206 s on 8 vCPUs (AMD EPYC).", "vdW-DF2 single point (69 atoms): 83 s on 16 vCPUs (AMD EPYC)."]}